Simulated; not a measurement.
{"formula": "Rb2LiAlCl6", "space_group": "Fm-3m", "property": "spin–orbit splittings at the band edges", "method": {"name": "r²SCAN with spin–orbit coupling", "program": "dft", "known_error": "In our tests on 11 semiconductors with no atom heavier than tellurium, r²SCAN's split-off energies were typically 5% under the measured ones (in Carrier and Wei, arXiv:cond-mat/0403409), while its gaps are usually too narrow, and its spin splittings have had only one test against measurement (Sakano et al., arXiv:1205.3005)."}, "notes": ["The bands, and so the gap, were made self-consistent with spin–orbit coupling, with no atom moved.", "The crystal has an inversion, which with time reversal keeps every level twofold, so no band's spins are split.", "The remaining notes are on the crystal's structure and ground state.", "The gap of a halide in r²SCAN+rVV10 is typically 25 to 35% too narrow, by our tests."], "structure": {"cell": {"a": 9.783}, "sites": [["Rb", "8c", 0.25, 0.25, 0.25], ["Li", "4a", 0, 0, 0], ["Al", "4b", 0.5, 0.5, 0.5], ["Cl", "24e", 0.2616, 0, 0]], "relaxed_in": "r²SCAN+rVV10", "starting_structure": "a calculated one from the Alexandria database"}, "values": {"r²SCAN_gap_without_the_coupling_eV": 4.84, "r²SCAN_gap_with_the_coupling_eV": 4.82, "valence_top_at": "Γ", "conduction_bottom_at": "Γ", "valence_split_off_energy_eV": 0.068, "valence_spin_splitting_meV": 0, "valence_spin_splitting_coefficient_α_eV_Å": 0, "conduction_spin_splitting_meV": 0, "conduction_spin_splitting_coefficient_α_eV_Å": 0}, "ground_state": {"method": "r²SCAN+rVV10", "program": "dft", "energy_above_hull_meV_per_atom": 0, "magnetic_order": "none"}, "notes_on_the_results": {"notes": ["Without the coupling, the valence edge at Γ is a threefold level. With it, the edge there is fourfold, counting spins, and a twofold level lies 68 meV lower, which is the split-off energy.", "Without the coupling, the conduction edge isn't a threefold level that lies clear of the other bands, so it gets no split-off energy."]}, "run_times": {"this_property": ["r²SCAN single point, 2 runs (10 atoms): 5 s (4×4×4 k-mesh) and 6 s (6×6×6 k-mesh) on 4 vCPUs (Intel Xeon).", "r²SCAN single point with band energies, 2 runs (10 atoms, 4×4×4 k-mesh): 4 s (bands at 2 k-points) and 7 s (bands at 20 k-points) on 4 vCPUs (AMD EPYC).", "r²SCAN+SOC single point with band energies (10 atoms, 4×4×4 k-mesh, with a search for the band edges over many further k-points): 5 s on 16 vCPUs (Intel Xeon).", "Together these used 2.8 vCPU-minutes."]}}